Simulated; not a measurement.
{"formula": "Ca4Ta2O9", "space_group": "P2_1/c", "property": "point defect", "of": {"defect": "F on O's site", "site": ["O", "4e", 0.1979, 0.7039, 0.6293]}, "method": {"name": "HSE06 supercell at one k-point, with the atoms held where r²SCAN left them after a search in PBEsol, and corrected for its size", "program": "VASP 6.6.1, with our DFT code for the band gap and the permittivities, and pydefect 0.10.1 for the correction"}, "notes": ["Only the nearest neighbours are listed, so longer bonds may be left out.", "In such a compound of Ta, HSE06's gap may be too wide as well as too narrow, and the levels' depths err with it.", "The remaining notes are on the crystal's structure and ground state.", "In a wide-gap oxide of Ti, V, Nb, Ta, Mo or W, the gap in r²SCAN is typically 0 to 15% below the measured edge of absorption, by our tests."], "caution": "Some of these results are doubtful; see the notes after them.", "values": {"host_band_gap_eV": 5.58, "stable_charges": [1, 0], "further_charges_may_be_stable": true, "transition_levels": [{"charges": "+1/0", "above_valence_band_eV": null, "below_conduction_band_eV": null}]}, "structure": {"cell": {"a": 9.807, "b": 5.519, "c": 17.046, "beta": 124.04}, "sites": [["Ca", "2a", 0, 0, 0], ["Ca", "2d", 0.5, 0, 0.5], ["Ca", "4e", 0.0463, 0.0196, 0.395], ["Ca", "4e", 0.2855, 0.5033, 0.7709], ["Ca", "4e", 0.3773, 0.0183, 0.0715], ["Ta", "4e", 0.174, 0.5079, 0.3358], ["Ta", "4e", 0.3322, 0.5105, 0.1641], ["O", "4e", 0.0458, 0.699, 0.7498], ["O", "4e", 0.1226, 0.6154, 0.4238], ["O", "4e", 0.172, 0.1702, 0.5533], ["O", "4e", 0.1979, 0.7039, 0.6293], ["O", "4e", 0.2236, 0.0923, 0.735], ["O", "4e", 0.2638, 0.2103, 0.4038], ["O", "4e", 0.378, 0.6783, 0.3987], ["O", "4e", 0.4434, 0.6183, 0.1069], ["O", "4e", 0.48, 0.2089, 0.2176]], "relaxed_in": "r²SCAN", "starting_structure": "a calculated one from the Materials Project"}, "ground_state": {"method": "r²SCAN", "program": "our DFT code", "energy_above_hull_meV_per_atom": 0, "magnetic_order": "none"}, "notes_on_the_results": {"notes": ["Charges from +1 to −1 were calculated, in a supercell of 120 atoms whose images lie 11.0 Å apart. There, at one mean-value k-point, away from Γ, VASP relaxed twelve defect structures with PBEsol, and then, with r²SCAN, the best at each charge that the defect held. A relaxation stops, often at its first step in the second functional, once it is predicted to gain under 4 meV more in the first or 8 meV in the second, and that gain is counted. One that runs out of steps may have up to 50 meV left. The size correction (after Kumagai and Oba) uses a static permittivity of 19 to 36 by axis. Of three sites it is on the one that is lowest at a charge of +1, by 0.01 and 0.19 eV in PBEsol. Its other charges were started only there, and on another site its levels may differ. Of the nine sites that O has, only three were calculated.", "VASP then ran HSE06 on two of the defect's structures and on the perfect cell, with the atoms held. Those are the states that were stable in r²SCAN or might become so, and the hybrid hasn't tested any other charge. The valence-band top is the perfect cell's highest level, moved by r²SCAN's step from its k-point to the true top, and the gap of 5.6 eV is HSE06's by our DFT code. These values leave out spin–orbit coupling, which narrows the ground state's gap by 0.05 eV.", "As the Fermi level rises through the gap, the defect's charge goes from +1 to 0. (+1/0) isn't settled: at a charge of 0, the study in r²SCAN, with self-interaction taken out, traps its electron, and the hybrid binds it less than that study does, and by under 0.6 eV if at all, on a structure from that study. It isn't known whether the defect can turn negative.", "Counting from the valence-band top, the study from r²SCAN's energies, in the same gap, has (+1/0) at 4.83 eV. That study's energy at a charge of 0 isn't plain r²SCAN's, whose self-interaction tends to spread a carrier. The trapped electron's energy is taken from its orbital, as calculated in the same structure without that carrier.", "At a charge of +1, it has 1 Ta at 2.17 Å and 2 Ca at 2.27 to 2.38 Å, where O had 1 Ta at 1.92 Å and 2 Ca at 2.26 to 2.34 Å.", "With self-interaction taken out, the study in r²SCAN traps an electron 0.74 eV from the conduction-band bottom, at a charge of 0. Methods can differ by half an eV or more on such a carrier, even on one structure.", "At a charge of −1 the extra electrons spread widely from each of the search's usual starting structures that settled in PBEsol, whose conduction band lies too low. So four distorted starting structures were relaxed again at a k-point where that band lies 0.12 eV higher. None gave a settled structure with those electrons localised in the gap. A DX centre isn't ruled out.", "These further numbers aren't settled. A state at a charge of 0 isn't counted, since a carrier is bound less than in r²SCAN with its self-interaction taken out. If it is counted, then by HSE06's own states, at +1 and 0, (+1/0) lies 0.30 eV below the conduction-band bottom.", "No starting structure put a second electron into the first one's distortion, so a state with two may lie lower than any here, which would deepen its level or add one."], "on_the_method": {"known_error": "Twenty donors' levels were 0.13 eV from measured ones on average, but the eight deeper than 0.1 eV were 0.3 off and the worst 1.2."}}, "run_times": {"this_property": ["Our DFT code, r²SCAN single point (60 atoms, 16 k-points): 13 s on 16 vCPUs (AMD EPYC).", "Our DFT code, HSE06 single point with band energies (60 atoms, 8 k-points, bands at 3 k-points): 5.3 min on 32 vCPUs (AMD EPYC).", "Our DFT code, r²SCAN single point with band energies (60 atoms, 30 k-points, bands at 4 k-points): 22 s on 16 vCPUs (AMD EPYC).", "Our DFT code, r²SCAN DFPT Γ-point phonons, permittivity and Born charges with their ground state (60 atoms, 16 k-points, further k-points of its own for the field's response): 6.3 min on 16 vCPUs (AMD EPYC).", "pydefect, finite-size charge corrections, 19 runs: 2 to 4 s each on 4 vCPUs (AMD EPYC), summing to 51 s.", "Its runs, timed or not, include those on the perfect crystal, and the semilocal search for the defect's structures."]}}